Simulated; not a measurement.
{"formula": "CrGeON", "space_group": "Pmc2_1", "property": "effective masses", "method": {"name": "r²SCAN without spin–orbit coupling or phonons, as the bare bands' conductivity masses, averaged over each edge's carriers at 300 K", "program": "The DFT code and BoltzTraP2 26.3.1", "known_error": "We have no test on magnets, whose masses depend strongly on the functional."}, "notes": ["A carrier's mass is the harmonic mean over directions.", "The distance to the next band is the least at one k-point, among the states within 0.1 eV of the edge.", "The moments are held in their order, which a real crystal may have lost at 300 K. Another order, even of nearly the same energy, can halve or double a heavy mass.", "Values are capped at 50 mₑ. A heavier mass is only rough, and the interpolation's noise can make it far too light.", "The remaining notes are on the crystal's structure and ground state.", "r²SCAN can choose the wrong magnetic order, or give one to a crystal that really has none."], "caution": "The crystal's structure or ground state is in some doubt; see the notes after the results.", "structure": {"cell": {"a": 3.028, "b": 7.076, "c": 5.067}, "sites": [["Cr", "2a", 0, 0.0302, 0], ["Ge", "2b", 0.5, 0.3608, 0.3675], ["O", "2b", 0.5, 0.416, 0.7098], ["N", "2a", 0, 0.2245, 0.2941]], "relaxed_in": "r²SCAN", "starting_structure": "a calculated one from the Open Quantum Materials Database"}, "values": {"electron_mass_mₑ": 0.55, "electron_masses_by_direction_mₑ": {"along a": 0.29, "along c": 0.52, "along b": 43}, "electron_density_of_states_mass_mₑ": 3.1, "effective_density_of_conduction_states_at_300_K_per_cm3": 1.4e+20, "distance_to_the_next_conduction_band_of_its_spin_eV": 0.0, "hole_mass_mₑ": 2.4, "hole_masses_by_direction_mₑ": {"along a": 1.3, "along c": 2.3, "along b": "over 50"}, "hole_density_of_states_mass_mₑ": 9.3, "effective_density_of_valence_states_at_300_K_per_cm3": 7.1e+20, "distance_to_the_next_valence_band_of_its_spin_eV": 0.0}, "ground_state": {"method": "r²SCAN", "program": "dft", "energy_above_hull_meV_per_atom": 569, "magnetic_order": "antiferromagnetic"}, "notes_on_the_results": {"notes": ["Two bands of one spin meet at the conduction bottom, to within 5 meV.", "Holes: 1.30 mₑ along a, 2.27 along c and 65 along b, with a harmonic mean of 2.45. Their density-of-states mass, with all bands and valleys, is 9.31 mₑ. Two bands of one spin meet at the edge, to within 5 meV.", "The magnetic cell is twice as large as the crystal's primitive cell. That folds the bands, so the next band can be the same one, brought from another wavevector.", "The remaining notes are on the crystal's structure and ground state.", "The crystal's relaxation moved far from the starting structure.", "Without a U, the gap in r²SCAN of a compound with moments on an open d shell can be several times too narrow."]}, "run_times": {"this_property": ["r²SCAN single point with band energies, 7 runs (16 atoms, 180 k-points, spin-polarised): from 13 s (bands at 2 k-points) to 56 s (bands at 251 k-points) on 16 vCPUs (AMD EPYC), summing to 4.9 min.", "BoltzTraP2, band interpolation and Boltzmann transport (16 atoms, 12 bands, 783 irreducible k-points): 27 s on 4 vCPUs (Intel Xeon).", "Together these used 80 vCPU-minutes."]}}